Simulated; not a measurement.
{"formula": "Pd2AgAu", "space_group": "R3m", "property": "plasma frequency and Fermi velocity", "method": {"name": "r²SCAN", "program": "The DFT code and BoltzTraP2 26.3.1", "known_error": "In our tests on 28 metals, its plasma frequencies missed the measured ones by 13% in the median and were mostly too high, most of all in the magnets Fe and FeSn, at 1.7 and 2.6 times the measured."}, "notes": ["BoltzTraP2 interpolated the bands from 765 irreducible k-points. The sums over the Fermi surface are at 300 K, without spin–orbit coupling. The plasma frequency is Drude's, unscreened. All electrons are taken to have one mean free path λ, which isn't calculated. Correlations that make electrons heavier are left out."], "structure": {"cell": {"a": 2.834, "c": 27.779}, "sites": [["Pd", "3a", 0, 0, 0], ["Pd", "3a", 0, 0, 0.2528], ["Ag", "3a", 0, 0, 0.5038], ["Au", "3a", 0, 0, 0.7502]], "relaxed_in": "r²SCAN", "starting_structure": "a calculated one from the Materials Project"}, "values": {"plasma_frequency_eV": 5.47, "rms_fermi_velocity_1e5_m_per_s": 5.26, "resistivity_times_mean_free_path_1e-16_ohm_m2": 9.84, "lowest_plasma_frequency_eV": 4.62, "highest_plasma_frequency_eV": 5.85, "resistivity_times_mean_free_path_along_best_axis_1e-16_ohm_m2": 8.01, "resistivity_times_mean_free_path_along_worst_axis_1e-16_ohm_m2": 18.2}, "ground_state": {"method": "r²SCAN", "program": "dft", "energy_above_hull_meV_per_atom": 55, "magnetic_order": "none"}, "notes_on_the_results": {"notes": ["The plasma frequency is 5.85 eV in the ab plane and 4.62 along c, with a root mean square of 5.47. On their own k-mesh, these sums have 0.67 states per eV and atom at the Fermi level.", "The resistivity times λ is 8.01 × 10⁻¹⁶ Ω m² in the ab plane and 18.2 along c, with a harmonic mean of 9.84.", "The remaining notes are on the crystal's structure and ground state.", "The crystal lies 55 meV per atom above another structure of this formula, one built by analogy with a form of LiPd₂Au, in space group Imma."]}, "run_times": {"this_property": ["r²SCAN single point with band energies, 5 runs (4 atoms, 784 k-points): from 16 s (bands at 111 k-points) to 35 s (bands at 765 k-points) on 4 vCPUs, summing to 2.2 min.", "BoltzTraP2, band interpolation and Boltzmann transport, 3 runs (4 atoms, 7 bands): from 18 s (338 irreducible k-points) to 24 s (765 irreducible k-points) on 4 vCPUs (AMD EPYC), summing to 62 s.", "Together these used 13 vCPU-minutes."]}}